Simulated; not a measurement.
{"property": "hyperfine couplings of a paramagnetic defect, as ESR and ENDOR would see them", "host": "wurtzite AlN", "formula": "AlN", "defect": "Mg on a site of Al", "symbol": "Mg_Al", "charge": 0, "spin_S": "1/2", "method": "Every coupling is calculated by DFT, and not measured, in the plane-wave PAW program VASP 6.6.1 (a patched build), with the tensors as in Szász, Hornos, Marsman and Gali (Phys. Rev. B 88, 075202). Each is under its method's name: the screened hybrid HSE06; DD-PBE0, an unscreened hybrid with a share of 1/ε∞ = 0.236 of exact exchange (with ε∞ from r²SCAN in our DFT code); the meta-GGA r²SCAN; or the GGA PBEsol. With less exact exchange a trapped carrier tends to spread further. The cell has 160 sites, on r²SCAN's lattice from our DFT code, with the Γ point alone, a cutoff of 405 eV and the PAW files Al_GW, Mg_pv and N. The starting structure and the spin came from an earlier search over sites, shapes and spins, in r²SCAN and HSE06 in our DFT code. HSE06 relaxed it at that spin, aiming at forces under 0.05 eV/Å. Each method was then made self-consistent at that one structure and spin, from HSE06's orbitals. To show the one k-point's error, which is probably smaller in the hybrids, PBEsol was also run on a 2×2×2 Monkhorst–Pack mesh. The contact term includes VASP's perturbative term for the core's polarisation at N, which VASP finds with a GGA's potential in every method. It leaves out the frozen core's polarisation at Al and Mg. The calculation is scalar-relativistic, with no spin–orbit coupling, and so has no g shift and no orbital term. It has no vibrations either. Nuclear spins, moments and abundances are from EasySpin's table, after Stone (IAEA INDC(NDS)-0658 and 0650).", "lab_check": "For nuclei other than transition-metal guests' own, the method passed its check against 73 measured couplings of 45 centres: HSE06's median error in a coupling's size was 7%, with 65 within 30%. DD-PBE0's was 7%, r²SCAN's 10% and PBEsol's 19%. HSE06's median error in 16 measured quadrupole couplings' sizes was 8%, and 58 of 71 centres had the point group of their source's model. Signs weren't checked, and many of the measured values were read from abstracts or from others' tables. Another 8 measured centres have no finished calculation.", "known_error": "In tests in HSE06 on a few centres, the largest coupling of the atom with the most spin changed by up to 7% in a cell twice as large (5 centres, in SiC, AlN, Si₃N₄ and HfO₂), by up to 3% with a higher cutoff and finer grids (9 centres), and by under 1% when relaxed further (10). In the first two of those tests, weaker couplings changed by up to 11% and 6%. All of those were at the Γ point. For five more centres in smaller cells of InGaZnO₄, In₂O₃ and ZnO, three of them at a mean-value point, the higher cutoff and finer grids changed none by over 4%. In narrower gaps the spin reaches further, and the errors are larger: for Se⁺ in Si, in PBEsol, 512 sites on a mesh changed the nearest Si's coupling by about 20%, and a weaker one by over a factor of two. Each PAW file was tested on a few small radicals or free ions, against all-electron X2C in PySCF in the same functional, with the coupling's operator by our own code. Each isotope below has VASP's error in a for the worst test with s-like spin, and for the worst with pure p or d spin, whose a comes from polarisation alone, where there was such a test. Those errors are percentages of the all-electron HSE06 value, and a positive one lies on the side away from zero. With p or d spin, much of r²SCAN's and PBEsol's difference from HSE06 in a is this error in the core's treatment, so b and the atoms' spins compare the functionals more fairly. The field gradients weren't tested in that way. Quadrupole couplings of B, Zn, Ga, Ge and In may be somewhat off. Searching 61 defects again, with three times the random moves, found a lower state at 7 of their 183 stable charges (4%).", "definitions": "Couplings are for H = S·A·I, with the state's whole spin S, and include the sign of the isotope's magnetic moment. The isotropic part a is the contact term. The axial part b is half of the dipolar principal value of largest size, so an axial tensor has a + 2b along its axis and a − b across it. At g = 2, 28.0 MHz splits a line by 1 mT. Vzz is the electric field gradient's principal value of largest size, and η is |Vxx − Vyy|/|Vzz|. In the methods other than HSE06, b and Vzz are from the principal values whose axes lie nearest to HSE06's. An atom's spin is the net spin, in electrons, of all the space that is nearer to it than to any other atom, so a vacancy's is shared among its neighbours. The parts by angular momentum are those within its PAW sphere, which misses much of a diffuse orbital and can take in some of a neighbour's. Places are in Å from the defect's middle. They and the axes are in the Cartesian frame of the primitive cell below. A small v is a vacancy.", "notes": ["The quadrupole coupling of Al may be somewhat too small, through its PAW file."], "structure_in_HSE06": {"in_words": "One Mg lies on a 4-fold site of Al, with 4 N at 1.99 to 2.25 Å.", "atoms_as_element_x_y_z_spin": ["Mg 0.00 0.00 0.00 0.02", "N -1.67 -0.97 -0.47 0.04", "N 1.67 -0.97 -0.47 0.04", "N 0.00 1.93 -0.47 0.04", "N 0.00 0.00 2.25 0.66"]}, "spin_on_all_atoms_by_element": {"HSE06": {"Al": -0.01, "Mg": 0.02, "N": 0.99}, "DD-PBE0": {"Al": -0.01, "Mg": 0.02, "N": 0.98}, "r²SCAN": {"Al": -0.01, "Mg": 0.02, "N": 0.99}, "PBEsol": {"Al": 0.02, "Mg": 0.02, "N": 0.97}, "PBEsol on the mesh": {"Al": 0.02, "Mg": 0.02, "N": 0.96}}, "isotopes": {"²⁵Mg": {"I": "5/2", "γ/2π_MHz/T": -2.608, "Q_barn": 0.199, "natural_abundance_percent": 10.0, "tests_on_radicals": {"with s-like spin": {"all_electron_a_in_HSE06_MHz": -177, "VASP's_error_percent": {"HSE06": 0, "r²SCAN": -6, "PBEsol": 0}}, "VASP's_error_in_b_in_HSE06_percent": 1}}, "¹⁴N": {"I": "1", "γ/2π_MHz/T": 3.078, "Q_barn": 0.02044, "natural_abundance_percent": 99.632, "tests_on_radicals": {"with s-like spin": {"all_electron_a_in_HSE06_MHz": 127, "VASP's_error_percent": {"HSE06": 2, "r²SCAN": 13, "PBEsol": 5}}, "with pure p spin": {"all_electron_a_in_HSE06_MHz": 26.2, "VASP's_error_percent": {"HSE06": 6, "r²SCAN": 67, "PBEsol": 22}}, "VASP's_error_in_b_in_HSE06_percent": 3}}, "²⁷Al": {"I": "5/2", "γ/2π_MHz/T": 11.103, "Q_barn": 0.1466, "natural_abundance_percent": 100.0, "tests_on_radicals": {"with s-like spin": {"all_electron_a_in_HSE06_MHz": 640, "VASP's_error_percent": {"HSE06": -1, "r²SCAN": -5, "PBEsol": 0}}, "with pure p spin": {"all_electron_a_in_HSE06_MHz": -118, "VASP's_error_percent": {"HSE06": 4, "r²SCAN": 11, "PBEsol": -4}}, "VASP's_error_in_b_in_HSE06_percent": 0}}}, "about_the_shells": "No symmetry was imposed on the runs. The approximate point group has those of the crystal's operations that keep the nearby atoms within 0.07 Å (0.2 Å in a flexible network, if its bonds match), and the main spins and their couplings within 15%, in HSE06 or on a mesh if one was run. Spins and tensors are averaged over it, since the supercell and its k-point often have less symmetry than the defect. Where they split like nuclei by more than that, the group found is too low. A shell is the nuclei of one element that lie about as far from the defect's middle and whose principal values match within about 5% of the largest, by symmetry or by chance. Its values are their mean, and its place, neighbours and axis are those of one of them. Only the defect's own atoms, those with the most spin and the most strongly coupled are given, and none that lies nearly as close to the defect's image in the next cell. The values are for one frozen structure, whose spin can be gathered on fewer atoms than ESR finds. A real centre that hops or tunnels between like distortions shows their average, and one on another of the host's sites may differ.", "approximate_point_group": "C3v", "shells": [{"nucleus": "²⁵Mg", "count": 1, "role": "the defect's own", "place_Å": "0.00 0.00 0.00", "from_the_nearest_atom_with_the_most_spin_Å": 2.25, "neighbours": "4 N at 1.99 to 2.25 Å", "spin_on_each_atom": {"HSE06": 0.022, "DD-PBE0": 0.022, "r²SCAN": 0.019, "PBEsol": 0.018, "PBEsol on the mesh": 0.019}, "spin_in_its_sphere_in_HSE06": {"s": -0.004, "p": 0.006, "d": 0.005}, "isotropic_a_MHz": {"HSE06": 9.17, "DD-PBE0": 9.14, "r²SCAN": 6.74, "PBEsol": 3.51, "PBEsol on the mesh": 3.73}, "axial_b_MHz": {"HSE06": -1.75, "DD-PBE0": -1.75, "r²SCAN": -1.47, "PBEsol": -1.07, "PBEsol on the mesh": -1.19}, "principal_values_in_HSE06_MHz": [10.9, 10.9, 5.66], "axis_of_b_in_HSE06": "0.00 0.00 1.00", "quadrupole_coupling_eQVzz/h_MHz": {"HSE06": 22.9, "DD-PBE0": 22.7, "r²SCAN": 21.0, "PBEsol": 17.8, "PBEsol on the mesh": 18.3}, "η_in_HSE06": 0.0}, {"nucleus": "¹⁴N", "count": 1, "role": "the one with the most spin in HSE06", "place_Å": "0.00 0.00 2.25", "neighbours": "3 Al at 1.91 Å and 1 Mg at 2.25 Å", "spin_on_each_atom": {"HSE06": 0.661, "DD-PBE0": 0.658, "r²SCAN": 0.55, "PBEsol": 0.403, "PBEsol on the mesh": 0.437}, "spin_in_its_sphere_in_HSE06": {"s": 0.015, "p": 0.435}, "isotropic_a_MHz": {"HSE06": 16.9, "DD-PBE0": 16.2, "r²SCAN": 30.7, "PBEsol": 8.78, "PBEsol on the mesh": 9.75}, "core's_part_of_a_in_HSE06_MHz": -31.1, "axial_b_MHz": {"HSE06": 31.3, "DD-PBE0": 31.2, "r²SCAN": 26.6, "PBEsol": 18.8, "PBEsol on the mesh": 20.4}, "principal_values_in_HSE06_MHz": [79.4, -14.4, -14.4], "axis_of_b_in_HSE06": "0.00 0.00 1.00", "quadrupole_coupling_eQVzz/h_MHz": {"HSE06": 5.2, "DD-PBE0": 5.18, "r²SCAN": 4.24, "PBEsol": 2.94, "PBEsol on the mesh": 3.23}, "η_in_HSE06": 0.0}, {"nucleus": "²⁷Al", "count": 3, "place_Å": "1.62 -0.94 2.63", "from_the_nearest_atom_with_the_most_spin_Å": 1.91, "neighbours": "4 N at 1.87 to 1.91 Å", "spin_on_each_atom": {"HSE06": -0.004, "DD-PBE0": -0.004, "r²SCAN": -0.004, "PBEsol": 0.0, "PBEsol on the mesh": 0.0}, "spin_in_its_sphere_in_HSE06": {"s": -0.003, "p": -0.005, "d": 0.003}, "isotropic_a_MHz": {"HSE06": -25.8, "DD-PBE0": -25.6, "r²SCAN": -22.5, "PBEsol": -15.6, "PBEsol on the mesh": -16.6}, "axial_b_MHz": {"HSE06": 1.05, "DD-PBE0": 1.05, "r²SCAN": 0.7, "PBEsol": 0.54, "PBEsol on the mesh": 0.62}, "principal_values_in_HSE06_MHz": [-27.4, -26.4, -23.7], "axis_of_b_in_HSE06": "0.84 -0.49 0.24", "quadrupole_coupling_eQVzz/h_MHz": {"HSE06": 5.63, "DD-PBE0": 5.62, "r²SCAN": 5.0, "PBEsol": 4.59, "PBEsol on the mesh": 4.7}, "η_in_HSE06": 0.47}, {"nucleus": "²⁷Al", "count": 1, "caution": "Some of these results are doubtful; see the notes after them.", "place_Å": "0.00 0.00 5.11", "from_the_nearest_atom_with_the_most_spin_Å": 2.87, "neighbours": "4 N at 1.89 to 1.90 Å", "spin_on_each_atom": {"HSE06": -0.004, "DD-PBE0": -0.004, "r²SCAN": -0.004, "PBEsol": -0.002, "PBEsol on the mesh": -0.002}, "spin_in_its_sphere_in_HSE06": {"s": 0.001, "p": -0.002, "d": -0.001}, "isotropic_a_MHz": {"HSE06": 8.04, "DD-PBE0": 8.12, "r²SCAN": 5.83, "PBEsol": 3.39, "PBEsol on the mesh": 5.71}, "axial_b_MHz": {"HSE06": 0.43, "DD-PBE0": 0.43, "r²SCAN": 0.4, "PBEsol": 0.34, "PBEsol on the mesh": 0.38}, "principal_values_in_HSE06_MHz": [8.9, 7.61, 7.61], "axis_of_b_in_HSE06": "0.00 0.00 1.00", "quadrupole_coupling_eQVzz/h_MHz": {"HSE06": 1.21, "DD-PBE0": 1.22, "r²SCAN": 1.39, "PBEsol": 1.53, "PBEsol on the mesh": 1.45}, "η_in_HSE06": 0.0, "notes_on_the_results": {"caution": ["Between the one k-point and the mesh, PBEsol differs by over a third in this shell's largest hyperfine coupling, so every method is rough there."]}}, {"nucleus": "¹⁴N", "count": 3, "place_Å": "1.56 -0.90 4.53", "from_the_nearest_atom_with_the_most_spin_Å": 2.9, "neighbours": "4 Al at 1.89 to 1.90 Å", "spin_on_each_atom": {"HSE06": 0.054, "DD-PBE0": 0.054, "r²SCAN": 0.058, "PBEsol": 0.055, "PBEsol on the mesh": 0.058}, "spin_in_its_sphere_in_HSE06": {"s": 0.002, "p": 0.04}, "isotropic_a_MHz": {"HSE06": 2.63, "DD-PBE0": 2.56, "r²SCAN": 3.69, "PBEsol": 1.58, "PBEsol on the mesh": 1.48}, "core's_part_of_a_in_HSE06_MHz": -2.96, "axial_b_MHz": {"HSE06": 3.08, "DD-PBE0": 3.09, "r²SCAN": 3.24, "PBEsol": 2.9, "PBEsol on the mesh": 3.05}, "principal_values_in_HSE06_MHz": [8.79, -0.47, -0.43], "axis_of_b_in_HSE06": "0.46 -0.27 0.85", "quadrupole_coupling_eQVzz/h_MHz": {"HSE06": 0.36, "DD-PBE0": 0.36, "r²SCAN": 0.36, "PBEsol": 0.33, "PBEsol on the mesh": 0.33}, "η_in_HSE06": 0.15}, {"nucleus": "¹⁴N", "count": 3, "place_Å": "-1.67 -0.97 -0.47", "from_the_nearest_atom_with_the_most_spin_Å": 3.33, "neighbours": "3 Al at 1.84 to 1.88 Å and 1 Mg at 1.99 Å", "spin_on_each_atom": {"HSE06": 0.038, "DD-PBE0": 0.038, "r²SCAN": 0.046, "PBEsol": 0.048, "PBEsol on the mesh": 0.051}, "spin_in_its_sphere_in_HSE06": {"s": 0.001, "p": 0.028}, "isotropic_a_MHz": {"HSE06": 1.42, "DD-PBE0": 1.36, "r²SCAN": 2.37, "PBEsol": 0.81, "PBEsol on the mesh": 0.88}, "core's_part_of_a_in_HSE06_MHz": -2.0, "axial_b_MHz": {"HSE06": 2.09, "DD-PBE0": 2.1, "r²SCAN": 2.47, "PBEsol": 2.39, "PBEsol on the mesh": 2.52}, "principal_values_in_HSE06_MHz": [5.6, -0.67, -0.66], "axis_of_b_in_HSE06": "0.57 0.33 0.75", "quadrupole_coupling_eQVzz/h_MHz": {"HSE06": -0.53, "DD-PBE0": -0.54, "r²SCAN": -0.56, "PBEsol": -0.56, "PBEsol on the mesh": -0.52}, "η_in_HSE06": 0.97}, {"nucleus": "²⁷Al", "count": 6, "place_Å": "1.56 2.72 0.13", "from_the_nearest_atom_with_the_most_spin_Å": 3.78, "neighbours": "4 N at 1.84 to 1.91 Å", "spin_on_each_atom": {"HSE06": -0.001, "DD-PBE0": -0.001, "r²SCAN": -0.001, "PBEsol": 0.0, "PBEsol on the mesh": 0.0}, "isotropic_a_MHz": {"HSE06": -1.58, "DD-PBE0": -1.59, "r²SCAN": -2.35, "PBEsol": -2.36, "PBEsol on the mesh": -2.33}, "axial_b_MHz": {"HSE06": 0.28, "DD-PBE0": 0.28, "r²SCAN": 0.24, "PBEsol": 0.17, "PBEsol on the mesh": 0.2}, "principal_values_in_HSE06_MHz": [-1.89, -1.84, -1.02], "axis_of_b_in_HSE06": "0.48 0.75 -0.46", "quadrupole_coupling_eQVzz/h_MHz": {"HSE06": -3.69, "DD-PBE0": -3.69, "r²SCAN": -3.57, "PBEsol": -3.6, "PBEsol on the mesh": -3.54}, "η_in_HSE06": 0.98}, {"nucleus": "²⁷Al", "count": 6, "place_Å": "3.12 0.00 5.12", "from_the_nearest_atom_with_the_most_spin_Å": 4.24, "neighbours": "4 N at 1.89 to 1.90 Å", "spin_on_each_atom": {"HSE06": 0.001, "DD-PBE0": 0.001, "r²SCAN": 0.001, "PBEsol": 0.001, "PBEsol on the mesh": 0.001}, "spin_in_its_sphere_in_HSE06": {"d": 0.001}, "isotropic_a_MHz": {"HSE06": -1.16, "DD-PBE0": -1.1, "r²SCAN": -1.75, "PBEsol": -1.54, "PBEsol on the mesh": -1.84}, "axial_b_MHz": {"HSE06": 0.51, "DD-PBE0": 0.51, "r²SCAN": 0.49, "PBEsol": 0.45, "PBEsol on the mesh": 0.52}, "principal_values_in_HSE06_MHz": [-1.77, -1.56, -0.14], "axis_of_b_in_HSE06": "0.81 0.47 0.35", "quadrupole_coupling_eQVzz/h_MHz": {"HSE06": 1.39, "DD-PBE0": 1.39, "r²SCAN": 1.43, "PBEsol": 1.47, "PBEsol on the mesh": 1.41}, "η_in_HSE06": 0.85}], "agreement_between_methods": {"about": "Each is against HSE06. The overlap is 1 − Σ|s − s′|/Σ(|s| + |s′|) over all atoms, and is 1 where their spins are the same. The counts and the mean are over the shells above that have a principal value of 5 MHz or more in HSE06, and the mean is of the changes' sizes, in the principal value whose axis lies nearest to that of HSE06's largest. DD-PBE0 has nearly HSE06's share of exact exchange in this host, so their agreement is little test.", "DD-PBE0": {"overlap_of_the_atoms'_spins": 1.0, "shells_with_the_same_sign_of_a": "6 of 6", "same_strongest_shell": true, "mean_change_in_the_largest_principal_value_percent": 1}, "r²SCAN": {"overlap_of_the_atoms'_spins": 0.89, "shells_with_the_same_sign_of_a": "6 of 6", "same_strongest_shell": true, "mean_change_in_the_largest_principal_value_percent": 19}, "PBEsol": {"overlap_of_the_atoms'_spins": 0.74, "shells_with_the_same_sign_of_a": "6 of 6", "same_strongest_shell": true, "mean_change_in_the_largest_principal_value_percent": 35}}, "host_crystal": {"space_group": "P6_3mc", "primitive_cell_Å": ["3.1071 0.0000 0.0000", "-1.5536 2.6908 0.0000", "0.0000 0.0000 4.9789"], "supercell_matrix": [[-4, 0, 0], [1, -2, 2], [2, 5, 0]], "nearest_image_Å": 12.4}, "run_times": ["a rough start in PBEsol or PBEsol+U, an HSE06 relaxation, and the couplings in HSE06 and then in the three other methods, and in PBEsol on a mesh, in VASP (160 atoms): 5,356 s on 16 vCPUs (AMD EPYC)."]}